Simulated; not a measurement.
{"formula": "Ba3In2As4", "space_group": "Pnnm", "property": "relaxed structure and formation energy", "method": {"name": "r²SCAN+rVV10", "program": "dft"}, "notes": ["A learned potential took the relaxation's first steps, and DFT finished it. No distortion of lower symmetry was looked for, except any that an order of spins or orbitals brings, so the crystal may be unstable against one.", "The hull is built from a list of measured and predicted phases of these elements, in the same method. Most of those were relaxed by a learned potential and then loosely by DFT, which in a few left the potential's cell as it was.", "A label such as Ba1 counts that element's sites, in the structure's order.", "The formation energy is relative to bcc Ba, fcc In and grey As."], "caution": "Some of these results are doubtful; see the notes after them.", "values": {"formation_energy_eV_per_atom": -1.076, "energy_above_hull_meV_per_atom": 0, "cohesive_energy_eV_per_atom": 3.77, "band_gap_eV": 0.43, "gap_is_direct": true, "least_direct_gap_eV": 0.43, "density_g_per_cm3": 5.39, "volume_Å3_per_atom": 32.2, "magnetic_order": "none", "dimensions_of_bonding": 3, "is_polar": false, "nearest_neighbours_Å": {"In–As": 2.67, "Ba–As": 3.24}, "neighbours": {"Ba1": "6 As (4 at 3.26 and 2 at 3.36 Å) [BaAs₆ octahedron, angles 87 to 93°]", "Ba2": "5 As (2 at 3.24, 2 at 3.28 and 1 at 3.34 Å) [BaAs₅ square pyramid]", "In": "4 As (1 at 2.67, 1 at 2.68 and 2 at 2.78 Å) [InAs₄ tetrahedron, angles 100 to 113°]", "As1": "2 In at 2.67 and 2.68 Å (80° apart) and 4 Ba (2 at 3.24 and 2 at 3.26 Å)", "As2": "2 In at 2.78 Å (109° apart) and 4 Ba (2 at 3.28, 1 at 3.34 and 1 at 3.36 Å)"}, "shortest_distances_of_other_pairs_Å": {"In–In": 3.44, "Ba–In": 3.85}, "lowest_mixture_of_other_formulas": [{"formula": "Ba5In2As6", "space_group": "Pbam", "share_of_atoms": 0.722, "formation_energy_eV_per_atom": -1.156, "structure_is_by_analogy": true}, {"formula": "BaIn2As2", "space_group": "P2_1/m", "share_of_atoms": 0.278, "formation_energy_eV_per_atom": -0.805, "structure_is_by_analogy": true}], "energy_above_that_mixture_meV_per_atom": -18}, "structure": {"cell": {"a": 7.471, "b": 17.154, "c": 4.523}, "sites": [["Ba", "2a", 0, 0, 0], ["Ba", "4g", 0.3098, 0.2021, 0], ["In", "4g", 0.1296, 0.4172, 0], ["As", "4g", 0.2264, 0.5675, 0], ["As", "4g", 0.2526, 0.8383, 0]], "relaxed_in": "r²SCAN+rVV10", "before_relaxation": {"source": "a guess, made by putting other elements into another crystal's structure, and relaxing or resizing it with learned potentials", "space_group": "Pnnm", "cell": {"a": 7.534, "b": 17.173, "c": 4.551}, "sites": [["Ba", "2a", 0, 0, 0], ["Ba", "4g", 0.3167, 0.2043, 0], ["In", "4g", 0.1284, 0.4185, 0], ["As", "4g", 0.2271, 0.569, 0], ["As", "4g", 0.2525, 0.8394, 0]]}}, "notes_on_the_results": {"notes": ["With a gap as narrow as this crystal's, r²SCAN+rVV10 can put the wrong valley lowest, as it does in Ge.", "Through its 6 As, Ba1 shares edges with 4 Ba and 4 In, and corners with 10 Ba (Ba–As–Ba 121 to 142°) and 4 In. Through its 5 As, Ba2 shares edges with 3 Ba and 3 In, and corners with 9 Ba (Ba–As–Ba 90 to 142°) and 4 In. Through its 4 As, In shares edges with 5 Ba and 1 In, and corners with 6 Ba and 2 In (In–As–In 109°).", "Another structure of this formula, one built by analogy with a form of Ba₃In₂P₄, in space group C2/c, lies 5 meV per atom below the crystal, which counts as a tie, and has nearly the same volume.", "The relaxed crystal is itself among the listed phases, one built by analogy with a form of Ca₃In₂As₄.", "No moments survive from a start with parallel spins.", "The band gap is direct, at Γ.", "In r²SCAN+rVV10, a gap as narrow as this crystal's is often half the real one, or less."], "on_the_method": {"known_error": "On compounds with a large volume per atom in our tests, it missed measured formation enthalpies by 0.06 eV per atom and volumes by 1.7% on average. Its competing phases and elements may have used any of our builds. Put on one zero, their energies agreed within 0.13 meV per atom in nine of ten, but about one magnetic run in fifty ended in another state."}}, "run_times": {"relaxation_and_ground_state": ["The learned potential PET-MAD, first guess at the structure, which DFT may not use (18 atoms): 17 s on 4 vCPUs (AMD EPYC).", "r²SCAN+rVV10 single point (18 atoms, 16 k-points, spin-polarised): 25 s on 4 vCPUs (AMD EPYC).", "r²SCAN+rVV10 single point (18 atoms, 80 k-points): 14 s on 16 vCPUs (AMD EPYC).", "r²SCAN+rVV10 relaxation (18 atoms, 30 k-points, 5 steps): 12 s on 16 vCPUs (AMD EPYC).", "r²SCAN+rVV10 single point with band energies, 2 runs (18 atoms, 48 k-points): 8 s (bands at 4 k-points) and 25 s (bands at 70 k-points) on 16 vCPUs (AMD EPYC).", "Together these used 19 vCPU-minutes."]}}